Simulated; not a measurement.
{"formula": "NbPt8", "space_group": "I4/mmm", "property": "optical response and colour of a metal", "method": {"name": "r²SCAN", "program": "dft", "known_error": "In our tests on 21 metals, its reflectance near 633 nm missed the measured one by 4 percentage points in the median, but by 19 to 28 in copper, TiN and AuAl₂, and in an earlier test by 38 in VN."}, "notes": ["The spectrum is that of independent particles, without local fields or spin–orbit coupling. The free electrons' damping isn't calculated, but taken as 0.1 eV. The transitions between bands are smeared by 0.1 eV, and their lifetimes, which would smooth peaks and dips, are left out.", "A reflectance is a flat surface's at normal incidence, and the colour is that of its mirror reflection in daylight. They and ε are means over polarisations. The film is free-standing and has that mean ε, and the sunlight is AM1.5G. The sphere is far smaller than the wavelength, and a value for a range is a mean over photon energy. The dip is the lowest clear local minimum from 390 to 750 nm, and its place is only rough.", "The lowest plasmon is taken as the first energy at which ε₁ rises through zero with an ε₂ under 2, or under 5 if that zero is sharp."], "structure": {"cell": {"a": 8.403, "c": 3.932}, "sites": [["Nb", "2a", 0, 0, 0], ["Pt", "8h", 0.3375, 0.3375, 0], ["Pt", "8i", 0.3299, 0, 0]], "relaxed_in": "r²SCAN", "starting_structure": "a calculated one, made by putting other elements into a structure from the Materials Project or the Crystallography Open Database and relaxing it with the learned potential PET-OMat"}, "values": {"unscreened_plasma_energy_of_free_electrons_eV": 5.74, "least_unscreened_plasma_energy_over_polarisations_eV": 5.64, "polarisation_of_plasmon_and_onset": "none, as they are those of the mean ε", "lowest_plasmon_eV": null, "interband_onset_eV": null, "reflectance_percent": {"450 nm": 67, "550 nm": 64, "633 nm": 64, "650 nm": 65}, "permittivity_at_633_nm": {"ε1": -5.9, "ε2": 31}, "dip_in_reflectance": {"wavelength_nm": 600, "reflectance_percent": 63}, "interband_ε2": {"0.5 eV": 93, "0.75 eV": 62, "1 eV": 48, "1.25 eV": 44, "1.5 eV": 41, "2 eV": 31, "3 eV": 20, "5 eV": 6.7}, "plasmonic_quality_−ε1/ε2_at_633_nm": 0.19, "colour_CIELAB": {"L*": 84, "a*": 0, "b*": -2, "C*": 2}, "sunlight_absorbed_by_an_opaque_piece_percent": 31, "daylight_through_a_10_nm_film_percent": 12, "width_of_hyperbolic_range_eV": 0.0, "absorption_of_a_small_sphere_in_water_um2_per_um3": {"400 to 700 nm": 8.7, "700 to 1350 nm": 3.3}, "mean_interband_ε2_from_800_to_2500_nm": 54}, "ground_state": {"method": "r²SCAN", "program": "dft", "energy_above_hull_meV_per_atom": 0, "magnetic_order": "none"}, "notes_on_the_results": {"notes": ["The free electrons' plasma energy is 5.74 eV (5.6 across c and 5.9 along c). The mean ε₁ first rises through zero at 7.33 eV, but with an ε₂ of 4.3 that is too damped to count as a plasmon. With such a loss a zero counts only if its width is under a fifth of its energy, and this one's width is more than that energy. The mean ε has no plasmon up to 24 eV.", "The mean ε₂ of the transitions between bands is already over 1 at 0.3 eV, the lowest energy that is looked at, so no onset is given.", "The absorption of a small sphere of it in water has no strong, clear peak between 0.5 and 5 eV, but rises to 78 μm² per μm³ by 5 eV. The sphere's plasmon needs ε₁ near −3.5 and a small ε₂.", "From 7.24 eV to 7.40 eV, ε₁ is negative for one polarisation and positive for another, and that is the widest of several such stretches. But to count as hyperbolic it has to be larger in size than ε₂ in both, and no such range is 0.05 eV wide. Within that stretch it comes nearest at 7.31 eV, where ε is −0.07 + 4.2i across c and 0.08 + 4.4i along c."]}, "run_times": {"this_property": ["r²SCAN single point with independent-particle optics (9 atoms, 648 k-points, 169 bands, k·p interpolation between the k-points): 4.5 min on 4 vCPUs (Intel Xeon)."]}}